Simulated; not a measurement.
{"formula": "CaZn3", "space_group": "Pnma", "property": "relaxed structure and formation energy", "method": {"name": "r²SCAN", "program": "dft", "known_error": "On alloys and other crystals with few anions or none in our tests, it missed measured formation enthalpies by 0.05 eV per atom and volumes by 1.5% on average. Its competing phases and elements may have used any of our builds. Put on one zero, their energies agreed within 0.13 meV per atom in nine of ten, but about one magnetic run in fifty ended in another state."}, "notes": ["A learned potential took the relaxation's first steps, and DFT finished it. No distortion of lower symmetry was looked for, except any that an order of spins or orbitals brings, so the crystal may be unstable against one.", "The hull is built from a list of measured and predicted phases of these elements, in the same method. Most of those were relaxed by a learned potential and then loosely by DFT, which in a few left the potential's cell as it was.", "The states at the Fermi level are averaged over about 0.1 eV.", "A label such as Zn1 counts that element's sites, in the structure's order.", "The formation energy is relative to fcc Ca and hcp Zn."], "structure": {"cell": {"a": 6.822, "b": 4.409, "c": 9.998}, "sites": [["Ca", "4c", 0.2167, 0.25, 0.1671], ["Zn", "4c", 0.0922, 0.25, 0.857], ["Zn", "4c", 0.2754, 0.25, 0.4597], ["Zn", "4c", 0.4631, 0.25, 0.8998]], "relaxed_in": "r²SCAN", "before_relaxation": {"source": "a calculated one from the Alexandria database", "space_group": "Pnma", "cell": {"a": 6.954, "b": 4.436, "c": 10.113}, "sites": [["Ca", "4c", 0.2177, 0.25, 0.1684], ["Zn", "4c", 0.0898, 0.25, 0.8564], ["Zn", "4c", 0.2753, 0.25, 0.4619], ["Zn", "4c", 0.462, 0.25, 0.8985]]}}, "values": {"formation_energy_eV_per_atom": -0.265, "energy_above_hull_meV_per_atom": 25, "cohesive_energy_eV_per_atom": 1.89, "band_gap_eV": 0.0, "states_at_fermi_level_per_eV_per_atom": 0.42, "unenhanced_sommerfeld_coefficient_mJ_per_K2_per_mol_of_atoms": 0.98, "density_g_per_cm3": 5.22, "volume_Å3_per_atom": 18.8, "magnetic_order": "none", "dimensions_of_bonding": 3, "is_polar": false, "nearest_neighbours_Å": {"Zn–Zn": 2.55, "Ca–Zn": 2.95}, "neighbours": {"Ca": "14 Zn at 2.95 to 3.43 Å", "Zn1": "5 Zn at 2.57 to 2.83 Å and 5 Ca (2 at 3.06, 2 at 3.19 and 1 at 3.21 Å)", "Zn2": "6 Zn at 2.55 to 2.83 Å and 4 Ca (1 at 2.95, 2 at 3.03 and 1 at 3.27 Å)", "Zn3": "7 Zn at 2.55 to 3.02 Å and 5 Ca (1 at 3.16, 2 at 3.17 and 2 at 3.43 Å) [distorted cuboctahedron]"}, "shortest_distances_of_other_pairs_Å": {"Ca–Ca": 3.79}, "lowest_mixture_of_other_formulas": [{"formula": "CaZn2", "space_group": "Imma", "share_of_atoms": 0.5, "formation_energy_eV_per_atom": -0.318, "structure_is_from": "the Materials Project"}, {"formula": "CaZn5", "space_group": "P6/mmm", "share_of_atoms": 0.5, "formation_energy_eV_per_atom": -0.263, "structure_is_from": "the Materials Project"}], "energy_above_that_mixture_meV_per_atom": 25}, "notes_on_the_results": {"notes": ["Learned potentials relaxed some other structures of this formula and put them higher, and DFT didn't calculate them, so one may still be lower. The nearest are in space groups Cmcm, P6_3/mmc and Fm-3m, and are estimated to lie about 25, 65 and 125 meV per atom higher.", "The relaxed crystal is itself among the listed phases, one from Alexandria.", "No lower state came from starting with parallel spins."]}, "run_times": {"relaxation_and_ground_state": ["The learned potential PET-MAD, first guess at the structure, which DFT may not use (16 atoms): 10 s on 4 vCPUs (AMD EPYC).", "r²SCAN single point, 2 runs (16 atoms): 13 s (120 k-points, light settings) and 16 s (36 k-points, spin-polarised) on 4 vCPUs (AMD EPYC).", "r²SCAN single point, 3 runs (16 atoms): from 10 s to 16 s (both of those: 120 k-points, spin-polarised, light settings) on 16 vCPUs (AMD EPYC), summing to 39 s.", "r²SCAN relaxation, 2 runs (16 atoms): 21 s (126 k-points, 7 steps) and 22 s (288 k-points, 4 steps) on 16 vCPUs (AMD EPYC).", "r²SCAN single point with band energies (16 atoms, 144 k-points, bands at 162 k-points): 17 s on 16 vCPUs (AMD EPYC).", "Together these used 29 vCPU-minutes."]}}